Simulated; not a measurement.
{"title": "Selective deposition: binding and first reactions of HfCp(NMe₂)₃ [(cyclopentadienyl)tris(dimethylamido)hafnium] on amorphous WO₃ with 4.1 OH per nm² (a model of tungsten's native oxide)", "notation": "A star marks what is bound to the surface. Cp is cyclopentadienyl and NMe₂ is dimethylamido.", "series": [{"series": "Selective deposition: HfCp(NMe₂)₃ [(cyclopentadienyl)tris(dimethylamido)hafnium] on each surface", "what_changes": "the surface"}, {"series": "Selective deposition: each precursor on amorphous WO₃ with 4.1 OH per nm² (a model of tungsten's native oxide)", "what_changes": "the precursor"}], "method": {"slab": "The slab is a free film of fixed area, which a learned potential quenched from the melt, gave three split water molecules on top, and annealed. r²SCAN+rVV10 then relaxed it, and found no lower form in three anneals of 2 ps from 700 K. Its lower part is held, and its back is bare. For this record DFT relaxed all but the 41 held atoms of the slab's 105 (W₂₄H₆O₇₅), in a periodic cell of 13.00 by 13.00 Å at 120° (1.46 nm²) that is 32.5 Å high.", "dft": "Plane-wave PAW DFT, with a cutoff of 540 eV (around which the plane waves fade out), the Γ point alone, Gaussian smearing of 0.01 eV and a dipole correction. Each gas is one molecule in a box, at the same cutoff. Structures were converged on r²SCAN+rVV10's own forces, to 0.03 eV/Å unless a doubt says otherwise, by our optimiser, in which a learned potential only chooses the next point. Each energy is then a single point with a search for lower electronic states, magnetic ones included. The values in HSE06-D3(BJ), optB88-vdW and rev-vdW-DF2 are such single points on r²SCAN+rVV10's structures, and not those methods' own minima or saddles. ωB97M-V was run only where r²SCAN+rVV10 gives the slab a gap of over 1.2 eV in all the states concerned.", "search_for_poses": "Poses of the whole molecule were proposed by the learned potential PET-MAD-S 1.6.0 and another learned potential, from 240 starts and by brief heating. DFT relaxed 6 of the lowest. The bound state is the lowest that stayed whole, of those and of the reactions' own starts, and a lower one may exist.", "search_for_reactions": "The sorts of reaction were chosen by rule, from the molecule's groups and the face's sites. Each was searched with the potential PET-MAD (PET-MAD-S 1.6, learned from r²SCAN without spin), with D3(BJ) added, from many docked starts at a few sites of each kind and from the lowest poses, by climbing from half-made bonds and by driving them. A second search with a learned potential proposed further paths. DFT followed the likeliest paths of the likeliest sorts, going by their tops and by how firmly their products are held. A product is its own path's, and a lower one may lie at another site. A saddle has a negative curvature in DFT, and was followed down on both sides. No barrier was searched for between the gas, the bound state and a path's own start. A lower path, or another reaction altogether, may exist.", "warnings": "The optimiser's points go through the program's interface for dynamics, which can warn of a trajectory's energy whenever the search jumps to an unrelated structure. A real change of electronic state at a given structure shows against its single point, and is then listed as a doubt.", "states": "All of these are r²SCAN+rVV10's, unless a key names another method. An atom's number is its place in the cell, and a bonded neighbour is any atom within about 1.3 times the sum of the covalent radii, which at a saddle can be a mere contact. Energies count from the surface before the step, with any arriving gas far away. An imaginary wavenumber is from DFT's curvature along a direction that the optimiser's model gave, so its size is a lower limit. A slab's gap and edges are those of the whole thin slab at its k-points, surface states and underside included, so they aren't the material's own. Where a molecule has no bound empty level, its LUMO is a state of its box. The dipole is the whole cell's, and is positive where its positive end is on top. Positions are those of the molecule and the atoms that hold it, with the vacuum along +z."}, "known_errors": ["This method's transition states missed our check against measurements: r²SCAN+rVV10 put 18 of 19, mostly of small molecules on silicon and metals, lower against the gas than experiments do, and was off by 0.38 eV on average (76% of their mean size, or 3.7 decades in a rate at 250 °C), and rev-vdW-DF2 by 0.30 eV (59%). A second check judged r²SCAN+rVV10's mean errors by pass marks that we fixed beforehand. Its measurements are mostly of small molecules, and its desorptions mostly of weakly bound ones, near 200 K. The 55 free-energy barriers to desorption from metals were 22% off, mostly too high, which passes, but is no better than guessing one value for all (rev-vdW-DF2 was 30% off, mostly too low, and misses). Without Au and Ag r²SCAN+rVV10's error is 32%, which would miss. The 31 on bare oxides and graphite were 18% off, which passes (rev-vdW-DF2 was 29% off, and misses). The 20 prefactors of desorption were 1.5 decades off, mostly too high, which only just passes, but is no better than guessing one value for all. The 16 free-energy barriers to a first reaction on metals were 26% off, mostly too low, which misses (rev-vdW-DF2 was 26% off, mostly too low, and misses). The 14 free-energy barriers to a layer's decomposition on metals were 51% off, mostly too high, which misses, and is no better than guessing one value for all (rev-vdW-DF2 was 50% off, and misses). The worst was four times too high, in a perfect layer that left its fragments no free site, and 3 more layers gave no value. The 10 chances that a precursor reacts at a collision were 4.2 decades off, too high in 8, which misses, and is no better than guessing one value for all (rev-vdW-DF2 was 4.0 decades off, too high in 8, and misses). About half of those references are our estimates from the dose that saturates a face, whereas the calculation is for its best site. The 12 chances that H₂ or CH₄ reacts at a collision with a metal were 1.6 decades off, too high in 12, which passes (rev-vdW-DF2 was 1.0 decades off, too high in 10, and passes). The 43 full layers' densities were 27% off, which misses. On metals the outcome was right for 42 of 43 molecules that react on heating, and 18 of 27 that leave whole, which misses. Another 5 of its slowest cases hadn't ended. No rate was checked for a precursor of Mo, Ru or Hf, on a native oxide, or for any precursor on a layer.", "In r²SCAN+rVV10, 39 bound states moved by 0.02 eV on average (1% of the binding), and by 0.2 eV at most. The tops of 34 fastest reactions moved by 0.11 eV (11% of the barrier): four were lower by 0.1 to 0.5 eV, and three were higher, the worst by 0.8 and 1.2 eV. Once a slower reaction's top fell by 0.5 eV, which made it the fastest. Both searches share their potentials and their rules for sites, so they can miss the same path.", "Outside the rates, energies are electronic ones, extrapolated to no smearing, with no zero-point, thermal or entropy terms and no spin–orbit coupling. They hold for this slab and coverage, and the slab's size wasn't varied for this case.", "The face is one ideal slab, without steps, defects or impurities other than any that its description names, and it carries one such molecule in each cell.", "These are calculated steps on ideal slabs, and no forecast of whether or where a film grows, even where the methods agree. A rule that we built on such steps called 22 of 50 published cases of selective deposition rightly (44%), where always saying “no selectivity” gets 25."], "doubts": ["This is one patch of 1.5 nm² of one glass, whose sites differ from each other and from other patches'. All of its W is W(VI), where a real native oxide has lower oxides and the metal beneath it, which can take or give electrons.", "Some of these results are doubtful; see the notes after them."], "binding": {"value": {"quantity": "adsorption energy, which is negative where it binds. With its sign turned it's the barrier to desorption, if none lies in the way of adsorption", "eV": {"r²SCAN+rVV10": -1.79, "HSE06-D3(BJ)": -1.55, "optB88-vdW": -1.84, "rev-vdW-DF2": -1.46}, "agreement": "The slab's 4 methods with dispersion agree on the sign, and span 0.38 eV, or 21% of r²SCAN+rVV10's value."}, "relaxed_poses_above_the_lowest_in_r²SCAN+rVV10_eV": "0.00 (it reacted), 0.27 (it reacted), 0.64, 0.66, 1.38, 1.48. These are the relaxations' own energies, before any search for a lower magnetic state.", "held_by": "1 bond between its Hf and the face's O and 1 bond between its N and the face's W", "shortest_distances_Å": {"its Hf to the face's O": 2.22, "its N to the face's W": 2.15}, "its_most_stretched_bond": "Hf–N, by 12%", "states": {"the surface alone": {"bonded_neighbours_Å": {"W29": "O74 1.69, O63 1.78, O26 1.82, O18 1.84", "O74": "W29 1.69"}, "bader_charges_e": {"W29": 2.98, "O74": -0.84}, "gap_eV": {"r²SCAN+rVV10": 2.83, "HSE06-D3(BJ)": 3.83}, "band_edges_from_the_vacuum_eV": {"r²SCAN+rVV10": {"highest_filled": -8.19, "lowest_empty": -5.36}, "HSE06-D3(BJ)": {"highest_filled": -8.97, "lowest_empty": -5.14}}, "dipole_e_Å": 0.36}, "the free molecule": {"bonded_neighbours_Å": {"Hf106": "N136 2.04, N118 2.04, N127 2.05, C110 2.51, C109 2.53, C111 2.54, C107 2.55, C108 2.56", "N118": "C119 1.44, C117 1.46, Hf106 2.04"}, "bader_charges_e": {"Hf106": 2.35, "N118": -1.25}, "homo_lumo_gap_eV": {"r²SCAN+rVV10": 3.76, "HSE06-D3(BJ)": 4.56}}, "the bound molecule": {"bonded_neighbours_Å": {"W29": "O63 1.76, O74 1.78, O26 1.84, O18 1.95, N118 2.15", "O74": "W29 1.78, Hf106 2.22", "Hf106": "N127 2.03, N136 2.08, N118 2.29, O74 2.22, C109 2.47, C108 2.49, C110 2.51, C107 2.56, C111 2.58", "N118": "C117 1.47, C119 1.48, W29 2.15, Hf106 2.29"}, "bader_charges_e": {"W29": 2.98, "O74": -1.05, "Hf106": 2.4, "N118": -1.22, "sum over the atoms from the gas": 0.34}, "gap_eV": {"r²SCAN+rVV10": 0.41, "HSE06-D3(BJ)": 1.15}, "dipole_e_Å": 1.21}}, "vibrations": {"method": "r²SCAN+rVV10, harmonic, with imaginary wavenumbers written as negative", "moving_atoms": "C11H24HfN3O2", "zero_point_energy_less_the_reactants_eV": 0.13, "wavenumbers_per_cm": [3484, 3251, 3233, 3229, 3219, 3207, 3131, 3124, 3109, 3098, 3090, 3086, 3064, 3061, 3009, 2988, 2975, 2964, 2958, 2947, 2935, 2927, 2925, 2920, 1512, 1507, 1505, 1494, 1491, 1488, 1484, 1481, 1478, 1475, 1468, 1467, 1465, 1461, 1451, 1448, 1448, 1426, 1424, 1420, 1387, 1384, 1286, 1273, 1260, 1244, 1173, 1167, 1159, 1149, 1147, 1144, 1128, 1108, 1099, 1091, 1088, 1083, 1081, 1065, 1044, 1041, 1031, 983, 969, 950, 915, 911, 901, 863, 861, 849, 820, 811, 809, 658, 648, 630, 622, 543, 528, 523, 505, 417, 361, 346, 326, 319, 310, 303, 292, 290, 279, 266, 256, 253, 246, 244, 242, 235, 233, 223, 214, 205, 202, 151, 147, 140, 125, 114, 100, 90, 87, 81, 80, 60, 46, 38, 33]}, "positions_Å": "O18 -6.15 10.41 15.85; O26 -3.77 10.93 14.52; W29 -4.33 9.69 15.76; O63 -4.65 8.15 14.98; O74 -2.72 9.44 16.47; Hf106 -2.70 8.83 18.60; C107 -3.66 6.62 17.72; C108 -2.29 6.70 17.38; C109 -1.54 6.65 18.58; C110 -2.46 6.56 19.66; C111 -3.77 6.54 19.12; H112 -4.49 6.65 17.03; H113 -1.89 6.85 16.39; H114 -0.47 6.71 18.67; H115 -2.20 6.51 20.71; H116 -4.69 6.46 19.68; C117 -5.93 9.30 18.44; N118 -4.66 9.78 17.89; C119 -4.47 11.21 18.24; H120 -6.75 9.99 18.23; H121 -6.18 8.33 18.03; H122 -5.82 9.22 19.53; H123 -3.47 11.55 17.96; H124 -5.21 11.85 17.74; H125 -4.58 11.33 19.32; C126 0.03 9.54 19.69; N127 -0.92 9.80 18.62; C128 -0.37 10.78 17.71; H129 -0.39 8.84 20.42; H130 0.96 9.11 19.30; H131 0.29 10.46 20.23; H132 0.61 10.46 17.33; H133 -1.02 10.93 16.85; H134 -0.24 11.75 18.22; C135 -3.90 8.79 21.59; N136 -3.13 9.43 20.54; C137 -2.68 10.72 21.05; H138 -3.30 8.66 22.51; H139 -4.78 9.40 21.88; H140 -4.27 7.81 21.29; H141 -2.10 11.26 20.30; H142 -2.05 10.59 21.94; H143 -3.53 11.36 21.36"}, "notes_on_the_binding": ["HSE06-D3(BJ)'s values are less sure, since the program warned of the surface alone and the bound molecule (dispersion reference change)."], "reactions": [{"sort": "exchange of its NMe₂ with the face's O–H", "equation": "O–H* + HfCp(NMe₂)₃ → O–Hf(C₅H₅)(NMe₂)₂* + HNMe₂", "reacting_bonds": {"where_the_path's_search_began": "at an O atom bonded to one W, with the proton of a neighbour, an OH bonded to one W", "bonds_to_form": ["H102–N118", "Hf106–O55"], "bonds_to_break": ["O56–H102"], "bonds_free_to_break_or_stay": ["Hf106–N118"]}, "outcome": "No barrier was found along this path. DFT followed it downhill to the reacted state. It starts 0.43 eV below the reactants apart, with the gas's nearest atom 2.5 Å from one of the surface's.", "values": [{"quantity": "reaction energy with all the products on the surface, from the reactants apart", "eV": {"r²SCAN+rVV10": -2.43, "HSE06-D3(BJ)": -2.51, "optB88-vdW": -2.49, "rev-vdW-DF2": -2.15}, "agreement": "The slab's 4 methods with dispersion agree on the sign, and span 0.36 eV, or 15% of r²SCAN+rVV10's value."}, {"quantity": "reaction energy with the by-product in the gas, from the reactants apart", "eV": {"r²SCAN+rVV10": -1.51, "HSE06-D3(BJ)": -1.72, "optB88-vdW": -1.57, "rev-vdW-DF2": -1.37}, "agreement": "The slab's 4 methods with dispersion agree on the sign, and span 0.35 eV, or 23% of r²SCAN+rVV10's value."}, {"quantity": "desorption energy of the by-product, which includes the surface's relaxation afterwards, with no barrier searched for", "eV": {"r²SCAN+rVV10": 0.92, "HSE06-D3(BJ)": 0.79, "optB88-vdW": 0.92, "rev-vdW-DF2": 0.78}, "agreement": "The slab's 4 methods with dispersion agree on the sign, and span 0.14 eV, or 15% of r²SCAN+rVV10's value."}], "notes": ["HSE06-D3(BJ)'s values are less sure, since the program warned of the surface before the step, the path's end and the surface after the step (dispersion reference change)."], "states": [{"state": "the path's start", "is": "no minimum, but the point from which DFT's free relaxation began, as the potential's search placed it", "energy_eV": -0.43, "lengths_Å": {"H102–N118": 3.67, "Hf106–O55": 4.3, "O56–H102": 0.98, "Hf106–N118": 2.04}}, {"state": "the path's end", "is": "a minimum", "energy_eV": -2.43, "lengths_Å": {"H102–N118": 1.03, "Hf106–O55": 2.28, "O56–H102": 1.87, "Hf106–N118": 2.4}, "bonded_neighbours_Å": {"O55": "W17 1.75, Hf106 2.28", "O56": "W73 1.73", "H102": "N118 1.03", "Hf106": "N136 2.02, N127 2.06, N118 2.40, O55 2.28, C109 2.48, C110 2.49, C108 2.49, C111 2.53, C107 2.53, C137 2.77", "N118": "H102 1.03, C117 1.48, C119 1.48, Hf106 2.40"}, "bader_charges_e": {"O55": -1.04, "O56": -0.94, "H102": 0.44, "Hf106": 2.39, "N118": -1.14}, "gap_eV": {"r²SCAN+rVV10": 0.76, "HSE06-D3(BJ)": 1.51}, "dipole_e_Å": 1.44}, {"state": "the surface after the step", "is": "a minimum", "lengths_Å": {"Hf106–O55": 2.06}, "bonded_neighbours_Å": {"O55": "W17 1.78, Hf106 2.06", "O56": "W73 1.71", "Hf106": "N136 2.00, N127 2.01, O55 2.06, C109 2.45, C110 2.48, C108 2.48, C107 2.55, C111 2.55, C137 2.80"}, "bader_charges_e": {"O55": -1.1, "O56": -0.89, "Hf106": 2.38}, "gap_eV": {"r²SCAN+rVV10": 0.95, "HSE06-D3(BJ)": 1.7}, "band_edges_from_the_vacuum_eV": {"r²SCAN+rVV10": {"highest_filled": -5.08, "lowest_empty": -4.13}, "HSE06-D3(BJ)": {"highest_filled": -5.63, "lowest_empty": -3.94}}, "dipole_e_Å": 1.37}, {"state": "the leaving gas", "is": "a molecule of C₂H₇N", "lengths_Å": {"H102–N118": 1.01}, "bonded_neighbours_Å": {"H102": "N118 1.01", "N118": "H102 1.01, C117 1.45, C119 1.45"}, "bader_charges_e": {"H102": 0.34, "N118": -1.03}, "homo_lumo_gap_eV": {"r²SCAN+rVV10": 5.15, "HSE06-D3(BJ)": 5.6}}], "positions_Å": {"the surface after the step": "W17 11.73 0.42 15.62; O55 11.45 0.77 17.35; O56 9.93 3.64 16.60; W73 10.08 3.73 14.90; Hf106 11.62 1.32 19.33; C107 13.22 -0.67 19.47; C108 13.98 0.53 19.46; C109 13.69 1.24 20.65; C110 12.74 0.49 21.39; C111 12.46 -0.70 20.66; H112 13.21 -1.42 18.69; H113 14.66 0.83 18.69; H114 14.11 2.19 20.95; H115 12.31 0.76 22.34; H116 11.77 -1.47 20.94; C126 10.76 4.32 19.72; N127 11.68 3.32 19.22; C128 12.76 3.93 18.47; H129 9.97 3.86 20.31; H130 11.27 5.05 20.36; H131 10.29 4.87 18.89; H132 13.36 4.62 19.09; H133 13.44 3.16 18.08; H134 12.38 4.49 17.61; C135 9.23 0.21 21.24; N136 9.84 0.92 20.14; C137 8.83 1.48 19.24; H138 8.62 -0.63 20.89; H139 9.99 -0.17 21.92; H140 8.57 0.88 21.82; H141 9.29 2.04 18.41; H142 8.17 2.18 19.76; H143 8.21 0.68 18.80"}}, {"sort": "scission of its Hf–NMe₂ bond", "equation": "HfCp(NMe₂)₃ → Hf(C₅H₅)(NMe₂)₂* + NMe₂*", "reacting_bonds": {"where_the_path's_search_began": "with the molecule's Hf brought to an O atom bonded to one W, and its N to a W atom bonded to four O, across the bond between those", "bonds_to_form": ["Hf106–O74", "N127–W29"], "bonds_to_break": ["Hf106–N127"], "bonds_free_to_break_or_stay": ["O74–W29"]}, "outcome": "One saddle was found on the path.", "values": [{"quantity": "barrier, from the bound molecule to the highest saddle", "eV": {"r²SCAN+rVV10": 0.29, "HSE06-D3(BJ)": 0.07, "optB88-vdW": 0.17, "rev-vdW-DF2": 0.19}, "agreement": "The slab's 4 methods with dispersion span 0.22 eV, or 76% of r²SCAN+rVV10's value."}, {"quantity": "energy of the highest saddle, from the reactants apart", "eV": {"r²SCAN+rVV10": -1.5, "HSE06-D3(BJ)": -1.48, "optB88-vdW": -1.67, "rev-vdW-DF2": -1.27}, "agreement": "The slab's 4 methods with dispersion agree on the sign, and span 0.40 eV, or 27% of r²SCAN+rVV10's value."}, {"quantity": "reaction energy with all the products on the surface, from the reactants apart", "eV": {"r²SCAN+rVV10": -1.78, "HSE06-D3(BJ)": -1.78, "optB88-vdW": -1.99, "rev-vdW-DF2": -1.57}, "agreement": "The slab's 4 methods with dispersion agree on the sign, and span 0.42 eV, or 24% of r²SCAN+rVV10's value."}], "notes": ["HSE06-D3(BJ)'s values are less sure, since the program warned of the surface before the step, the path's start, the saddle and the path's end (dispersion reference change)."], "states": [{"state": "the saddle", "is": "a saddle", "energy_eV": -1.5, "lengths_Å": {"Hf106–O74": 2.09, "N127–W29": 2.09, "Hf106–N127": 2.75, "O74–W29": 1.82}, "angles_deg": {"N127–Hf106–O74": 63, "W29–O74–Hf106": 119, "Hf106–N127–W29": 87, "O74–W29–N127": 82}, "imaginary_wavenumber_per_cm": 61, "bonded_neighbours_Å": {"W29": "O74 1.82, O26 1.82, O18 1.85, O63 1.86, N127 2.09", "O74": "W29 1.82, Hf106 2.09", "Hf106": "N118 2.04, N136 2.05, N127 2.75, O74 2.09, C111 2.48, C107 2.49, C110 2.50, C108 2.54, C109 2.54", "N127": "C128 1.46, C126 1.46, W29 2.09, Hf106 2.75"}, "bader_charges_e": {"W29": 3.03, "O74": -1.12, "Hf106": 2.4, "N127": -1.24, "sum over the atoms from the gas": 0.35}, "gap_eV": {"r²SCAN+rVV10": 0.39, "HSE06-D3(BJ)": 1.08}, "dipole_e_Å": 1.12}, {"state": "the path's end", "is": "a minimum", "energy_eV": -1.78, "lengths_Å": {"Hf106–O74": 2.03, "N127–W29": 1.97, "Hf106–N127": 3.73, "O74–W29": 1.84}, "bonded_neighbours_Å": {"W29": "O26 1.81, O18 1.82, O74 1.84, O63 1.96, N127 1.97", "O74": "W29 1.84, Hf106 2.03", "Hf106": "N136 2.02, N118 2.02, O74 2.03, C111 2.47, C110 2.49, C107 2.49, C109 2.55, C108 2.55", "N127": "C128 1.45, C126 1.45, W29 1.97"}, "bader_charges_e": {"W29": 3.01, "O74": -1.16, "Hf106": 2.39, "N127": -1.16, "sum over the atoms from the gas": 0.53}, "gap_eV": {"r²SCAN+rVV10": 0.92, "HSE06-D3(BJ)": 1.69}, "dipole_e_Å": 1.37}]}], "other_sorts_that_were_searched": [{"sort": "exchange of its C₅H₅ with the face's O–H", "equation": "O–H* + HfCp(NMe₂)₃ → O–Hf(NMe₂)₃* + CpH", "outcome": "The potential ranked it behind those above, so DFT didn't follow it."}], "rates": {"about": "Rates are by transition-state theory, from each named method's energies on r²SCAN+rVV10's structures, with a value for each temperature. The spread is the range of the methods' logarithms. rev-vdW-DF2 and optB88-vdW are close kin, so their agreement shows little. Gases are ideal, with their translation, rigid rotation, symmetry number and spin. Calculated vibrations are r²SCAN+rVV10's harmonic ones, of the whole molecule and of the surface's light atoms that it engages. A small imaginary one counts as real, and any under 50 cm⁻¹ is raised to that. Estimated vibrations come from a rule of ours, which turns a gas's rigid motions into soft vibrations and is fitted to calculated ones, so their prefactors are only typical ones. On 919 calculated states, most of them outside that fit, it misses the free energy's thermal part by 12% on average (about 13-fold in a rate at 280 °C), and by far more with bulky ligands, so it's shifted to match a like calculated state where there is one. Every site is taken to cover 0.2 nm², to match the calculated one, to ignore its neighbours and to trap each molecule that strikes it while it's empty. Desorption follows from that by detailed balance. “At once” marks a constant over kT/h, about 10¹³ s⁻¹, where this theory fails and no spread is given. A reaction's rate is how fast an unreacted site is converted for good, if that were its only reaction. A product can fall back until its by-product leaves, or until a further step uses it up, which is assumed to take a second. Only the time that a site spends unreacted is counted, so a rate can exceed that step's. A reaction with no barrier, whose product lies below the bound molecule, is taken straight from the gas, with no wait as that molecule, so its rate is an upper limit. The rate includes the wait for a molecule, so it can't exceed the collisions, and methods that all reach that limit may still differ on the barrier. Tunnelling, other conformers and a weakly bound molecule's free gliding are left out, so the spread isn't the whole error. These are single steps on an ideal face, and not rates of growth.", "celsius": [150, 250, 350, 450], "gas_pressure_Pa": 10, "log10_collisions_with_a_site_per_second": [4.1, 4.1, 4.0, 4.0], "the_whole_molecule": {"vibrations": "calculated", "entropy_of_adsorption_J_per_mol_K_at_250_C_and_1_bar": -262, "desorption": {"log10_prefactor_per_second_at_250_C": 21.6, "arrhenius_activation_energy_eV_at_250_C": {"r²SCAN+rVV10": 1.63, "rev-vdW-DF2": 1.3, "optB88-vdW": 1.69, "HSE06-D3(BJ)": 1.4}, "log10_rate_constant_per_second": {"r²SCAN+rVV10": [2.1, 5.8, 8.3, 10.1], "rev-vdW-DF2": [6.0, 9.0, 11.0, 12.4], "optB88-vdW": [1.4, 5.3, 7.9, 9.8], "HSE06-D3(BJ)": [4.9, 8.1, 10.2, 11.8], "spread": [4.6, 3.7, 3.1, 2.6]}}, "log10_share_of_sites_taken_if_it_did_not_react": {"r²SCAN+rVV10": [0.0, -1.8, -4.3, -6.1], "rev-vdW-DF2": [-1.9, -4.9, -7.0, -8.4], "optB88-vdW": [0.0, -1.3, -3.9, -5.8], "HSE06-D3(BJ)": [-0.8, -4.0, -6.2, -7.8], "spread": [1.9, 3.6, 3.1, 2.6]}}, "reactions": [{"equation": "O–H* + HfCp(NMe₂)₃ → O–Hf(C₅H₅)(NMe₂)₂* + HNMe₂", "note": "No barrier was found on the path to its product, so its rate is an upper limit.", "vibrations": "calculated", "desorption_of_its_by_product": {"log10_prefactor_per_second_at_250_C": 18.5, "arrhenius_activation_energy_eV_at_250_C": {"r²SCAN+rVV10": 0.78, "rev-vdW-DF2": 0.64, "optB88-vdW": 0.77, "HSE06-D3(BJ)": 0.65}, "log10_rate_constant_per_second": {"r²SCAN+rVV10": [9.2, 11.0, 12.2, 13.0], "rev-vdW-DF2": [10.9, 12.3, "at once", "at once"], "optB88-vdW": [9.3, 11.0, 12.2, 13.1], "HSE06-D3(BJ)": [10.8, 12.3, "at once", "at once"], "spread": [1.7, 1.3, null, null]}}, "log10_chance_that_a_colliding_molecule_reacts_before_it_leaves": {"r²SCAN+rVV10": [0.0, 0.0, 0.0, 0.0], "rev-vdW-DF2": [0.0, 0.0, 0.0, 0.0], "optB88-vdW": [0.0, 0.0, 0.0, 0.0], "HSE06-D3(BJ)": [0.0, 0.0, 0.0, 0.0], "spread": [0.0, 0.0, 0.0, 0.0]}, "log10_rate_per_site_per_second_if_it_were_the_only_reaction": {"r²SCAN+rVV10": [4.1, 4.1, 4.0, 4.0], "rev-vdW-DF2": [4.1, 4.1, 4.0, 4.0], "optB88-vdW": [4.1, 4.1, 4.0, 4.0], "HSE06-D3(BJ)": [4.1, 4.1, 4.0, 4.0], "spread": [0.0, 0.0, 0.0, 0.0]}}, {"equation": "HfCp(NMe₂)₃ → Hf(C₅H₅)(NMe₂)₂* + NMe₂*", "note": "By r²SCAN+rVV10 at 150 °C its product mostly falls back, so its rate rests on the assumed further step, and would be higher if that is quicker.", "vibrations": "calculated and estimated", "over_its_transition_state_from_the_bound_molecule": {"log10_prefactor_per_second_at_250_C": 13.1, "log10_rate_constant_per_second": {"r²SCAN+rVV10": [9.2, 9.9, 10.4, 10.8], "rev-vdW-DF2": [10.3, 10.8, 11.2, 11.5], "optB88-vdW": [10.5, 11.0, 11.4, 11.6], "HSE06-D3(BJ)": [11.7, 12.0, 12.2, 12.3], "spread": [2.5, 2.1, 1.8, 1.5]}}, "log10_rate_per_site_per_second_if_it_were_the_only_reaction": {"r²SCAN+rVV10": [-0.1, -1.9, -4.4, -6.2], "rev-vdW-DF2": [-0.6, -3.8, -6.1, -7.6], "optB88-vdW": [1.8, 0.2, -2.6, -4.7], "HSE06-D3(BJ)": [1.9, -1.8, -4.3, -6.2], "spread": [2.5, 4.0, 3.5, 2.9]}}]}, "notes_on_the_results": {"doubts": ["D3's coefficients for W switch near these structures, by a step of about 0.13 eV for each such atom, so HSE06-D3(BJ)'s values are less sure."]}, "run_times": ["placing of the adsorbate's starts, by geometry alone: 10 s on 4 vCPUs (AMD EPYC).", "relaxations with a learned potential, and not DFT, 2 runs (143 atoms): 2 to 58 s each on one shared H100.", "anneals by molecular dynamics, and relaxations with a learned potential, and not DFT, 3 runs (133 to 143 atoms): 13 to 67 s each on one shared H100.", "search for poses with the learned potential PET-MAD-S 1.6.0 and D3 (143 atoms): 1,982 s on 16 vCPUs (AMD EPYC).", "r²SCAN+rVV10 relaxation, with the learned potential PET-MAD choosing the steps, 13 runs (105 to 143 atoms): 43 to 1,532 s each on 16 vCPUs (AMD EPYC, Intel Xeon).", "r²SCAN+rVV10 single point, with a search for lower electronic states, 13 runs (105 to 143 atoms): 85 to 403 s each on 16 vCPUs (AMD EPYC).", "r²SCAN+rVV10 relaxation of a molecule in the DFT code, with the learned potential PET-MAD choosing the steps (38 atoms): 79 s on 16 vCPUs (AMD EPYC).", "r²SCAN+rVV10 single point of a molecule in the DFT code, with a search for lower electronic states (38 atoms): 49 s on 16 vCPUs (AMD EPYC).", "search for the step's paths with the learned potential PET-MAD and D3(BJ), 3 runs (143 atoms): 6,478 to 9,876 s each on 16 vCPUs (AMD EPYC).", "first guesses at the step's saddles with the learned potential PET-MAD and D3(BJ), 3 runs (143 atoms): 960 to 1,088 s each on 16 vCPUs (AMD EPYC).", "searches for saddles and their ends with a learned potential, and not DFT, 9 runs (143 atoms): 21 to 532 s each on one shared H100.", "turning groups about their bonds, with no energies, 3 runs: 4 to 5 s each on 4 vCPUs (AMD EPYC).", "checks of the proposed structures with the learned potential PET-MAD and D3(BJ), 3 runs (143 atoms): 475 to 1,846 s each on 8 vCPUs (AMD EPYC).", "r²SCAN+rVV10 search for saddles and their ends in the DFT code, with the learned potential PET-MAD choosing the steps, 2 runs (143 atoms): 657 to 3,451 s each on 16 vCPUs (AMD EPYC).", "r²SCAN+rVV10 relaxation of a molecule in the DFT code, with the learned potential PET-MAD choosing the steps (10 atoms): 45 s on 8 vCPUs (Intel Xeon).", "r²SCAN+rVV10 single point of a molecule in the DFT code, with a search for lower electronic states (10 atoms): 41 s on 8 vCPUs (Intel Xeon).", "rev-vdW-DF2 single point of a molecule in the DFT code, with a search for lower electronic states (38 atoms): 27 s on 16 vCPUs (AMD EPYC).", "optB88-vdW single point of a molecule in the DFT code, with a search for lower electronic states (38 atoms): 33 s on 16 vCPUs (AMD EPYC).", "HSE06-D3(BJ) single point of a molecule in the DFT code, with a search for lower electronic states (38 atoms): 15 s on one H200.", "rev-vdW-DF2 single point of a molecule in the DFT code, with a search for lower electronic states (10 atoms): 17 s on 8 vCPUs (Intel Xeon).", "optB88-vdW single point of a molecule in the DFT code, with a search for lower electronic states (10 atoms): 26 s on 8 vCPUs (Intel Xeon).", "HSE06-D3(BJ) single point of a molecule in the DFT code, with a search for lower electronic states (10 atoms): 19 s on 8 vCPUs (Intel Xeon).", "rev-vdW-DF2 single point, with a search for lower electronic states, 2 runs (105 to 143 atoms): 56 to 105 s each on 16 vCPUs (AMD EPYC, Intel Xeon).", "optB88-vdW single point, with a search for lower electronic states, 2 runs (105 to 143 atoms): 71 to 128 s each on 16 vCPUs (AMD EPYC).", "HSE06-D3(BJ) single point, with a search for lower electronic states (105 atoms): 19 s on one H200.", "rev-vdW-DF2 single points on 2 structures in the DFT code, with a search for lower electronic states (143 atoms): 134 s on 16 vCPUs (AMD EPYC).", "optB88-vdW single points on 2 structures in the DFT code, with a search for lower electronic states (143 atoms): 190 s on 16 vCPUs (AMD EPYC).", "HSE06-D3(BJ) single points on 2 structures in the DFT code, with a search for lower electronic states (143 atoms): 41 s on one H200.", "rev-vdW-DF2 single points on 3 structures in the DFT code, with a search for lower electronic states (143 atoms): 289 s on 16 vCPUs (AMD EPYC).", "optB88-vdW single points on 3 structures in the DFT code, with a search for lower electronic states (143 atoms): 440 s on 16 vCPUs (AMD EPYC).", "HSE06-D3(BJ) single points on 3 structures in the DFT code, with a search for lower electronic states (143 atoms): 59 s on one H200.", "r²SCAN+rVV10 force constants by finite differences in the DFT code, 12 runs (38 to 143 atoms): 257 to 2,644 s each on 16 vCPUs (AMD EPYC, Intel Xeon).", "HSE06-D3(BJ) single point, with a search for lower electronic states (143 atoms): 1,013 s on 16 vCPUs (Intel Xeon).", "r²SCAN+rVV10 force constants by finite differences in the DFT code (10 atoms): 206 s on 8 vCPUs (AMD EPYC)."]}